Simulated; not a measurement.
{"film": "Mo", "face": "Mo(110)", "precursor": "MoH2(EtCp)2", "co_reactants": ["O2", "H2"], "abbreviations": {"EtCpH": "1-ethylcyclopentadiene, C7H10", "EtCp": "ethylcyclopentadienyl, C7H9"}, "about": "A calculated cycle of thermal atomic layer deposition (ALD), in growth on one face of the film itself, so it says nothing of nucleation on another material. Its values are calculated, and use a measurement only where they say so. The precursor and the process may never have been tried, and volatility wasn't calculated. * marks an adsorbed species, (g) a gas and (s) a solid. Formulas show which atoms are joined, and no multiple bonds.", "caveat": "In rev-vdW-DF2's tests of this slab with Cl, CO and an adatom, a finer k-mesh than the energies' moved an energy of adsorption by up to 0.03 eV (1.5%), a wider cell (where the site was the same) by 0.02 eV (0.8%), and more held layers by 0.02 eV (0.9%), where the percentages are of those energies' mean size. ", "series": ["Thermal ALD on Mo(110) with O2 and then H2, in which the metal's precursor changes", "Thermal ALD on Mo(110) from MoH2(EtCp)2, in which the co-reactant changes", "Thermal ALD from MoH2(EtCp)2 and O2 and then H2, in which the film or its face changes"], "conditions": "MoH2(EtCp)2 at 10 Pa for 2 s, then O2 at 100 Pa for 10 s, then H2 at 100 Pa for 10 s, each followed by 5 s in vacuum.", "method": {"slab": "The slab was cut from the crystal at rev-vdW-DF2's lattice (a = 3.149 Å), and is 6.7 Å thick, with its lowest 50% of atoms held.", "dft": "Plane-wave PAW DFT in our DFT code. Each adsorbed fragment and each step was calculated alone on a slab about 11 to 14 Å wide. Learned potentials proposed poses and paths, and rev-vdW-DF2 gave the structures and the adsorbates' harmonic vibrations. r²SCAN+rVV10, optB88-vdW and RPBE are single points on those. optB88-vdW is close kin to rev-vdW-DF2, so their agreement shows little. RPBE has no dispersion, and can leave a molecule unbound on those structures, which acts as a false barrier to its landing, so its kinetics means little for bulky precursors.", "network": "The steps were listed by rule: the loss of each ligand, the scissions of small fragments, chosen transfers of H and of ligands, and the ways to volatile products. A step outside that list may be faster. A metal complex or silane that any of our cycles doses is taken only in the pose in which it lands, even where a step makes it on the face. Some have a form that is lower by 0.2 to about 2 eV, so such a step can be far too slow. A larger ligand breaks down only by the one or two routes that a rough search with the learned potential PET-MAD found easiest, and takes H in one order. That choice matters: for one Ru precursor, adding other cycles' carbon fragments cut the growth 7 to 600 times, and the precursor's own deposition thousands of times.", "rates": "Harmonic transition-state theory, on the adsorbates' own modes less a saddle's lowest, with those under 50 cm⁻¹ raised to that, and ideal gases with their full entropy. There's no tunnelling, and equivalent paths count once. Diffusion and a molecule's landing in its adsorbed state are assumed to have no barrier. An atom joins or leaves a solid, with no barrier, as a bare adatom. On a flat face a lone one usually lies well above the solid, so the last ligand may leave more easily at a real step or island. A metal atom can also do so with one of the face's O, as at a kink, and in a further run with one halogen. Either can give etching, which may or may not be real. Where DFT's layers of a compound film's own elements, or of Al or Zn, gather into islands, atoms also pass straight between those and the solids, which can speed etching as well as growth, though a step's values are a lone adatom's. Other atoms first have to leave theirs.", "simulation": "Our own mean-field rate equations, with 15 sites a nm² and nothing fitted to measurements, ran from the clean face for up to 100 cycles. Residues can go on building up for thousands, so even a growth that isn't marked as still changing may later fall, or stop. By-products never return, one with a metal, Si or B but no C or H leaves no faster than its vapour pressure in that functional allows (where it isn't also a reactant, and the calculated solids and 100 Pa of O2 can make it up; RPBE's is often many powers of ten above the others', and can give false etching), and the face keeps its structure. In a cycle, residues stay on top and block the face, and a solid that their chemical potentials favour is only noted. The precursor was also run by itself, on the steps that all its cycles on this face share, and once more with its metal's carbides, nitrides, oxides and phosphides free to grow and one atomic layer of the film within reach. Any carbon of its own can also become graphite, with no barrier, in a third such run, and in no other. In those three its own O, and its N except on a nitride, are crowded as its other fragments are. No other solid has a surface of its own, so the model can miss the growth of an oxide that ends a real window. The cycles ended sooner only where they repeated exactly, or were very slow to integrate. Any others are marked as still changing if their deposit varied by over 5% plus 0.005 atoms a nm² in the last 30, unless they swing. A swing's mean can depend on the time steps. Bare foreign adatoms that are under 1e-20 a site name no solid, unless the face also holds islands of them, or bare carbon chains.", "crowding": "A fragment's binding weakens as in DFT's layers of it, or of one with the same two or more atoms other than H, and steeply beyond the densest, which a small cell can make too sharp for a large ligand. Any other, and NH3, is raised by the layer's spreading pressure times its van der Waals footprint, and if it's volatile by at most its binding. Any attraction in DFT's layers is left out, unless single atoms gather into islands. A gas with a calculated vapour pressure counts as volatile above 1e-4 Pa, a sharp switch that can itself start or stop the growth. Only this cycle's own layers lend their curves, so another cycle on this face may crowd the same fragment differently. A molecule that may lie on top of the layer takes almost no room, so one that evaporates slowly can pile up past a layer. A metal complex's saddle is raised as its reactants are, and any other by the mean of its two sides. There are no hydrogen bonds between unlike species, so NH3 and H2O are hindered too much. In 5678 of our rev-vdW-DF2 calculations of a fragment or a saddle in a layer of another, made after this rule was chosen, the mean rise was 0.52 eV, and 0.80 eV by this rule, whose mean error was 0.50 eV (77% of the rises' mean size). 40% of those layers were of O, CO, Cl or F, and 75% on pure metals. A full layer can jam, since a step's products need their whole size in it, which can give a false lack of growth. Growth can be very sensitive to those sizes: making one residue 7% smaller cut one cycle's a hundredfold, and giving fragments that differ only in H their own sizes, in place of one, moved some onsets by over 200 K, in several functionals alike. The model also assumes that H crowds only H, that bare metal atoms crowd only each other, that a co-reactant's own O, N, halogen, Si, B, Al or Zn species crowd only each other (but for O beside a halide or oxide precursor), and that all the rest crowd each other. In DFT's layers those groups do crowd each other. The assumption stands in for a real layer's defects and for reactions on top of it, so the groups' amounts can add up to more than a real face holds. One further run has a single group. Where a layer was calculated in two cells, and its lone fragment binds more strongly in the wider one than in the narrower, that gain counts as part of the crowding here, also for the fragments that take its curve, and so isn't in the printed steps."}, "checks_against_measurements": ["This model missed our pass mark against published processes (70% of each outcome right, and temperatures within 50 K, better than guessing their median and 75% in order). So did an earlier version, whose cases guided its changes. It ran at its own doses, on flat faces, and is fitted to no case, but wasn't built blind to any. Growth counted, self-limited or not, at any temperature that the paper tried, unless one foreign solid stayed favoured. The figures are rev-vdW-DF2's. Its new cases are too few for a pass. Of 6 processes that grew the metal, it grew it in 3, but all of those are just old cases with one more dose. In 6 that grew an oxide or a nitride, it grew no metal, but nothing else either. For 7 precursors, its temperatures of decomposition were a mean 219 K from the published ones (42% of the absolute temperature; +162 K with its sign), or 120 K (23%; +40 K) if their carbon can become graphite, against 85 K for guessing their median. Many of the published ones are only upper bounds, and one is disputed. On the old cases, which are no test of the changes, it grew the metal in 19 of the 24 that did (RPBE in 4, and rev-vdW-DF2 in 2 if every adsorbate crowds every other), and wrongly in 3 of the 11 that didn't. It was off by 78 K (16%; +58 K) in 18 lowest reported temperatures of growth, against 47 K for guessing, and by 267 K (50%; +255 K) in 8 of decomposition, or 126 K (24%; +37 K) with graphite, against 86 K. Temperatures outside 50 to 650 °C count as those ends, and without graphite 9 of the 15 precursors didn't decompose below 650 °C. Most of the processes that grew the metal burn the ligands of Ru, Rh or Ir, and none confirms the model's growth from a chloride, or of a silicide or an aluminide.", "Against the tabulated enthalpies of 26 whole reactions of 12 precursors (halides, carbonyls and RuO₄), for each molecule of precursor, the mean absolute error was 1.57 eV (47% of the mean size) in rev-vdW-DF2, 1.59 (47%) in r²SCAN+rVV10, 1.94 (57%) in optB88-vdW and 1.76 (52%) in RPBE. Every one was too far uphill in every method, so the methods' spread doesn't show this error. VASP repeated three of them in all but RPBE, and was a further 0.05 to 0.36 eV uphill (2% to 13% of the error). In rev-vdW-DF2, 93 differences between them of over 0.3 eV (5.1 on average) were 15% off, and 95% had the right sign. So rev-vdW-DF2 missed our pass mark (0.5 eV and 15%). For 3 that burn two precursors' ligands, the mean absolute error was 5.53 eV (8.9% of the mean size) in rev-vdW-DF2, 4.46 (7.1%) in r²SCAN+rVV10, 5.67 (9.1%) in optB88-vdW and 4.88 (7.8%) in RPBE. So rev-vdW-DF2 missed our pass mark (the same).", "Against 15 barriers of small molecules on Ru, Rh, Ir and NiAl, derived from measurements (three are those of functionals that match molecular beams, one of them RPBE), the mean absolute error was 0.41 eV (46% of the mean size) in rev-vdW-DF2, 0.50 (55%) in r²SCAN+rVV10, 0.35 (39%) in optB88-vdW and 0.16 (18%) in RPBE. On average rev-vdW-DF2 put the 7 from the gas 0.56 eV (77%) too low, the 5 splittings on the surface 0.29 eV (31%) too low and the 3 recombinations 0.28 eV (22%) too high. In rev-vdW-DF2, 29 differences between them of over 0.2 eV (0.87 on average) were 58% off, and 86% had the right sign. So rev-vdW-DF2 missed our pass mark (0.2 eV and 25%, with differences under 50% off and 85% right in sign). RPBE met it. Trends between faces are barely tested. No measured case had a halogen, a precursor or a large ligand, or was on Mo or a silicide.", "Against 9 binding energies of H, O and small molecules on Ru, Rh and Ir, derived from measurements, the mean absolute error was 0.33 eV (29% of the mean size) in rev-vdW-DF2, 0.49 (43%) in r²SCAN+rVV10, 0.33 (29%) in optB88-vdW and 0.29 (25%) in RPBE. In rev-vdW-DF2, all of them were too strong. RPBE's error is mostly that of NH₃ and two alkanes, which it binds too weakly or not at all. In rev-vdW-DF2, 7 differences between them of over 0.2 eV (0.61 on average) were 25% off, and 100% had the right sign. So rev-vdW-DF2 missed our pass mark (0.2 eV and 25%, with differences under 50% off and 85% right in sign). Trends between faces are barely tested. No measured case had a halogen, a precursor or a large ligand, or was on Mo or a compound."], "this_network": {"fragments": 94, "steps": {"with a saddle": 172, "with no saddle on their lowest proposed path": 1, "with an estimated top": 6, "dropped, since a fragment of theirs falls apart by itself": 1}, "layers": 11}, "how_steps_are_given": "Each functional's list is the reaction energy and the barrier (electronic, in eV), and log10 of the rate constant per second at 200, 300 and 400 °C. All are for the bare face, and count from reactants that lie apart, so crowding changes them. A rate is the constant times each reactant's coverage, and a landing's is for one site at its dose's pressure. The bonds and the prefactor are rev-vdW-DF2's, and the prefactor goes with the electronic barrier at 300 °C. The lists of fastest steps rank only scissions, chosen transfers and desorption, and not additions or most other reverse steps, which may be faster.", "cycle": {"simulation": "rev-vdW-DF2's at 400 °C", "outcome": "self-limited growth", "its last cycle's balance for each Mo atom, to two figures, without traces but with side reactions, which an endless supply of gas can make huge": "MoH2(EtCp)2(g) + 14 O2(g) → Mo(s) + 14 CO2(g) + 0.081 CO(g) + 9.3 H2(g) + 0.71 H2O(g)", "route": "One closed route along that cycle's net flows, for one unit of Mo. Others run beside it, so its net reaction needn't be the balance. On balance this route takes up no H2.", "net": {"reaction": "MoH2(EtCp)2(g) + 14 O2(g) → Mo(s) + 14 CO2(g) + 10 H2(g)", "electronic energy, and free energy at 200, 300 and 400 °C with each gas at 1 bar, in eV": {"rev-vdW-DF2": [-54.11, -60.34, -61.36, -62.42], "r²SCAN+rVV10": [-52.7, -58.92, -59.95, -61.0], "optB88-vdW": [-54.52, -60.74, -61.76, -62.82], "RPBE": [-53.97, -60.2, -61.22, -62.28]}, "agreement": "The functionals agree on the sign at 300 °C, where they differ by up to 1.81 eV, or 3% of its mean size.", "by_other_methods": {"about": "Enthalpy at 298 K, partly from measurement. The gases and the solid's free atoms are in each method, in Gaussians, with rev-vdW-DF2's vibrations. The atoms condense by their elements' measured enthalpies of sublimation (CRC Handbook, 2000), and a compound forms from its elements in rev-vdW-DF2. It has no spin–orbit coupling, whose lowering of a heavy atom would put deposition further downhill. No rate or simulation uses it. Against the tabulated enthalpies of 12 reductions of gaseous halides and oxides by H₂, the mean absolute error was 0.46 eV (20% of the mean size) in ωB97M-V, 0.55 (23%) in ωB97M(2) and 0.35 (15%) in CCSD(T). So ωB97M-V missed our pass mark (0.5 eV and 15%). On the 26 reactions by which the slabs' methods were checked, the mean absolute error was 0.72 eV (21% of the mean size) in ωB97M-V, 0.85 (25%) in ωB97M(2) and 0.32 (9.4%) in CCSD(T). On the 3 that burn ligands, the mean absolute error was 1.68 eV (2.7% of the mean size) in ωB97M-V, 1.68 (2.7%) in ωB97M(2) and 0.32 (2.1%) in CCSD(T) (on the 1 that gave a value). No scored case had Rh or Ir.", "enthalpy_at_25_°C_eV": {"CCSD(T)": -58.2, "ωB97M-V": -57.31, "ωB97M(2)": -57.28}}}, "doses": [{"dose": "MoH2(EtCp)2", "sum": "MoH2(EtCp)2(g) → Mo(s) + 2 CCCHCHCCC* + 8 H2(g)", "steps": [{"step": "MoH2(EtCp)2(g) → MoH2(EtCp)2*", "rev-vdW-DF2": [-4.77, 0.0, 3.7, 3.6, 3.6], "r²SCAN+rVV10": [-5.22, 0.0, 3.7, 3.6, 3.6], "optB88-vdW": [-4.59, 0.0, 3.7, 3.6, 3.6], "RPBE": [-2.17, 0.0, 3.7, 3.6, 3.6]}, {"step": "MoH2(EtCp)2* → MoH(EtCp)2* + H*, with no saddle by assumption", "note": "Many starts of MoH2(EtCp)2* fell apart as they relaxed on the learned potential PET-MAD, so the simulation lets it split and rejoin with no saddle, beside any path that has one. DFT didn't test that.", "reaction_energy_eV": {"rev-vdW-DF2": -0.23, "r²SCAN+rVV10": -0.28, "optB88-vdW": -0.23, "RPBE": 0.01}}, {"step": "MoH(EtCp)2* → Mo(EtCp)2* + H*", "rev-vdW-DF2": [-0.23, 0.12, 12.3, 12.5, 12.7], "r²SCAN+rVV10": [-0.26, 0.16, 11.9, 12.2, 12.3], "optB88-vdW": [-0.21, 0.11, 12.5, 12.6, 12.7], "RPBE": [-0.17, 0.04, 13.0, 13.1, 13.1], "bonds_at_the_saddle": "Mo–H 2.50 Å", "log10_prefactor": 13.6}, {"step": "Mo(EtCp)2* → Mo(cyclo[C(CHCH3)CHCHCHCH])(EtCp)* + H*", "rev-vdW-DF2": [-0.56, 0.54, 8.2, 9.1, 9.7], "r²SCAN+rVV10": [-0.62, 0.57, 8.0, 8.8, 9.5], "optB88-vdW": [-0.51, 0.59, 7.7, 8.6, 9.3], "RPBE": [-0.56, 0.56, 8.0, 8.9, 9.5], "bonds_at_the_saddle": "C–H 1.57 Å", "log10_prefactor": 13.8}, {"step": "Mo(cyclo[C(CHCH3)CHCHCHCH])(EtCp)* → Mo(EtCp)* + cyclo[C(CHCH3)CHCHCHCH]*", "rev-vdW-DF2": [-0.08, 0.56, 7.5, 8.5, 9.3], "r²SCAN+rVV10": [-0.16, 0.6, 7.1, 8.2, 9.0], "optB88-vdW": [0.02, 0.51, 8.0, 9.0, 9.6], "RPBE": [0.46, 0.49, 8.3, 9.2, 9.8], "bonds_at_the_saddle": "Mo–C 3.19 Å", "log10_prefactor": 13.5}, {"step": "Mo(EtCp)* → Mo(cyclo[C(CHCH3)CHCHCHCH])* + H*", "rev-vdW-DF2": [-0.63, 0.27, 11.0, 11.3, 11.5], "r²SCAN+rVV10": [-0.76, 0.28, 10.9, 11.2, 11.5], "optB88-vdW": [-0.54, 0.33, 10.3, 10.7, 11.1], "RPBE": [-0.39, 0.36, 10.0, 10.5, 10.8], "bonds_at_the_saddle": "C–H 1.48 Å", "log10_prefactor": 13.7}, {"step": "Mo(cyclo[C(CHCH3)CHCHCHCH])* → Mo* + cyclo[C(CHCH3)CHCHCHCH]*", "rev-vdW-DF2": [-0.04, 0.18, 11.1, 11.5, 11.7], "r²SCAN+rVV10": [-0.01, 0.22, 10.6, 11.0, 11.4], "optB88-vdW": [-0.12, 0.12, 11.7, 12.0, 12.2], "RPBE": [-0.2, 0.11, 11.9, 12.1, 12.2], "bonds_at_the_saddle": "Mo–C 3.06 Å", "log10_prefactor": 13.0}, {"step": "cyclo[C(CHCH3)CHCHCHCH]* → cyclo[C(CHCH2)CHCHCHCH]* + H*", "times": "2", "rev-vdW-DF2": [-0.79, 0.33, 10.6, 11.0, 11.3], "r²SCAN+rVV10": [-0.88, 0.3, 10.9, 11.2, 11.5], "optB88-vdW": [-0.74, 0.41, 9.8, 10.3, 10.7], "RPBE": [-0.67, 0.39, 10.0, 10.5, 10.9], "bonds_at_the_saddle": "C–H 1.51 Å", "log10_prefactor": 13.9}, {"step": "cyclo[C(CHCH2)CHCHCHCH]* → cyclo[C(CHCH)CHCHCHCH]* + H*", "times": "2", "rev-vdW-DF2": [-0.38, 0.72, 6.7, 7.8, 8.6], "r²SCAN+rVV10": [-0.45, 0.72, 6.7, 7.8, 8.6], "optB88-vdW": [-0.33, 0.79, 5.9, 7.1, 8.0], "RPBE": [-0.32, 0.76, 6.2, 7.4, 8.2], "bonds_at_the_saddle": "C–H 1.45 Å", "log10_prefactor": 14.1}, {"step": "cyclo[C(CHCH)CHCHCHCH]* → cyclo[C(CHC)CHCHCHCH]* + H*", "times": "2", "rev-vdW-DF2": [-0.25, 0.64, 7.3, 8.4, 9.1], "r²SCAN+rVV10": [-0.31, 0.71, 6.6, 7.8, 8.6], "optB88-vdW": [-0.25, 0.63, 7.5, 8.5, 9.2], "RPBE": [-0.24, 0.62, 7.5, 8.6, 9.3], "bonds_at_the_saddle": "C–H 1.72 Å", "log10_prefactor": 14.0}, {"step": "cyclo[C(CHC)CHCHCHCH]* → cyclo[C(CC)CHCHCHCH]* + H*", "times": "2", "rev-vdW-DF2": [-0.19, 0.79, 6.1, 7.4, 8.3], "r²SCAN+rVV10": [-0.27, 0.79, 6.1, 7.3, 8.2], "optB88-vdW": [-0.15, 0.85, 5.4, 6.8, 7.8], "RPBE": [-0.15, 0.84, 5.6, 6.9, 7.9], "bonds_at_the_saddle": "C–H 1.52 Å", "log10_prefactor": 14.3}, {"step": "cyclo[C(CC)CHCHCHCH]* → CHCHCHCHCCC*", "times": "2", "rev-vdW-DF2": [-0.13, 0.93, 4.0, 5.6, 6.8], "r²SCAN+rVV10": [-0.21, 0.94, 3.9, 5.6, 6.7], "optB88-vdW": [-0.09, 0.98, 3.5, 5.3, 6.5], "RPBE": [-0.11, 0.97, 3.6, 5.3, 6.5], "bonds_at_the_saddle": "C–C 2.00 Å", "log10_prefactor": 13.8}, {"step": "CHCHCHCHCCC* → CCHCHCHCCC* + H*", "times": "2", "rev-vdW-DF2": [-0.43, 0.42, 9.8, 10.4, 10.9], "r²SCAN+rVV10": [-0.51, 0.44, 9.7, 10.3, 10.8], "optB88-vdW": [-0.43, 0.45, 9.5, 10.2, 10.7], "RPBE": [-0.44, 0.44, 9.6, 10.3, 10.8], "bonds_at_the_saddle": "C–H 1.55 Å", "log10_prefactor": 14.1}, {"step": "CCHCHCHCCC* → CCCHCHCCC* + H*", "times": "2", "rev-vdW-DF2": [-0.52, 0.51, 8.5, 9.3, 9.8], "r²SCAN+rVV10": [-0.63, 0.48, 8.8, 9.5, 10.0], "optB88-vdW": [-0.48, 0.57, 7.9, 8.8, 9.4], "RPBE": [-0.45, 0.61, 7.4, 8.4, 9.1], "bonds_at_the_saddle": "C–H 1.51 Å", "log10_prefactor": 13.8}, {"step": "2 H* → H2*, with no saddle by assumption", "times": "8", "note": "Many starts of H2* fell apart as they relaxed on the learned potential PET-MAD, so the simulation lets it split and rejoin with no saddle, beside any path that has one. DFT didn't test that.", "reaction_energy_eV": {"rev-vdW-DF2": 1.01, "r²SCAN+rVV10": 1.13, "optB88-vdW": 0.99, "RPBE": 0.95}}, {"step": "H2* → H2(g)", "times": "8", "rev-vdW-DF2": [0.4, 0.4, 10.5, 11.1, 11.6], "r²SCAN+rVV10": [0.49, 0.49, 9.5, 10.3, 10.9], "optB88-vdW": [0.35, 0.35, 11.0, 11.6, 11.9], "RPBE": [0.21, 0.21, 12.6, 12.8, 13.0], "log10_prefactor": 14.7}, {"step": "Mo* → Mo(s)", "reaction_energy_eV": {"rev-vdW-DF2": -1.12, "r²SCAN+rVV10": -1.18, "optB88-vdW": -1.03, "RPBE": -0.99}}]}, {"dose": "O2", "sum": "2 CCCHCHCCC* + 14 O2(g) → 14 CO2(g) + 2 H2(g)", "steps": [{"step": "CCCHCHCCC* → CCHCHCC* + C2*", "times": "2", "rev-vdW-DF2": [-0.55, 1.05, 2.3, 4.2, 5.5], "r²SCAN+rVV10": [-0.58, 1.12, 1.5, 3.5, 5.0], "optB88-vdW": [-0.6, 1.03, 2.5, 4.3, 5.7], "RPBE": [-0.58, 1.09, 1.8, 3.8, 5.2], "bonds_at_the_saddle": "C–C 2.22 Å", "log10_prefactor": 13.4}, {"step": "CCHCHCC* → CHCC* + CHC*", "times": "2", "rev-vdW-DF2": [-0.28, 1.07, 2.7, 4.6, 5.9], "r²SCAN+rVV10": [-0.41, 1.03, 3.1, 4.9, 6.1], "optB88-vdW": [-0.2, 1.16, 1.7, 3.7, 5.1], "RPBE": [-0.21, 1.17, 1.6, 3.6, 5.1], "bonds_at_the_saddle": "C–C 1.90 Å", "log10_prefactor": 13.9}, {"step": "CHCC* → C2* + CH*", "times": "2", "rev-vdW-DF2": [-0.85, 0.48, 8.3, 9.1, 9.8], "r²SCAN+rVV10": [-0.97, 0.49, 8.2, 9.1, 9.7], "optB88-vdW": [-0.89, 0.47, 8.4, 9.2, 9.8], "RPBE": [-0.89, 0.48, 8.3, 9.2, 9.8], "bonds_at_the_saddle": "C–C 1.95 Å", "log10_prefactor": 13.4}, {"step": "O2(g) → O2*", "times": "14", "rev-vdW-DF2": [-1.65, 0.0, 5.2, 5.1, 5.1], "r²SCAN+rVV10": [-1.42, 0.0, 5.2, 5.1, 5.1], "optB88-vdW": [-1.7, 0.0, 5.2, 5.1, 5.1], "RPBE": [-1.24, 0.0, 5.2, 5.1, 5.1]}, {"step": "CHC* → C2* + H*", "times": "2", "rev-vdW-DF2": [-0.15, 1.0, 3.8, 5.5, 6.6], "r²SCAN+rVV10": [-0.21, 1.02, 3.6, 5.3, 6.5], "optB88-vdW": [-0.14, 1.05, 3.3, 5.1, 6.3], "RPBE": [-0.1, 1.05, 3.3, 5.0, 6.3], "bonds_at_the_saddle": "C–H 1.39 Å", "log10_prefactor": 14.3}, {"step": "O2* → 2 O*, with no saddle by assumption", "times": "14", "note": "Many starts of O2* fell apart as they relaxed on the learned potential PET-MAD, so the simulation lets it split and rejoin with no saddle, beside any path that has one. DFT didn't test that.", "reaction_energy_eV": {"rev-vdW-DF2": -6.85, "r²SCAN+rVV10": -7.38, "optB88-vdW": -6.89, "RPBE": -6.29}}, {"step": "C2* + O* → CCO*", "times": "6", "rev-vdW-DF2": [2.17, 2.7, -15.2, -10.2, -6.7], "r²SCAN+rVV10": [2.36, 2.87, -17.0, -11.7, -8.0], "optB88-vdW": [2.22, 2.74, -15.7, -10.6, -7.0], "RPBE": [1.98, 2.7, -15.2, -10.2, -6.7], "bonds_at_the_saddle": "C–O 1.58 Å", "log10_prefactor": 13.5}, {"step": "CCO* → CO* + C*", "times": "6", "rev-vdW-DF2": [-0.3, 0.84, 4.9, 6.4, 7.5], "r²SCAN+rVV10": [-0.37, 0.89, 4.4, 6.1, 7.2], "optB88-vdW": [-0.3, 0.79, 5.4, 6.9, 7.9], "RPBE": [-0.23, 0.64, 7.0, 8.2, 9.1], "bonds_at_the_saddle": "C–C 1.78 Å", "log10_prefactor": 13.9}, {"step": "CH* + O* → HCO*", "times": "2", "rev-vdW-DF2": [1.84, 2.14, -9.7, -5.7, -2.9], "r²SCAN+rVV10": [2.01, 2.3, -11.4, -7.1, -4.1], "optB88-vdW": [1.86, 2.13, -9.7, -5.7, -2.9], "RPBE": [1.83, 2.15, -9.9, -5.8, -3.0], "bonds_at_the_saddle": "C–O 1.76 Å", "log10_prefactor": 13.1}, {"step": "HCO* → CO* + H*", "times": "2", "rev-vdW-DF2": [-0.12, 0.67, 7.5, 8.6, 9.4], "r²SCAN+rVV10": [-0.16, 0.69, 7.3, 8.4, 9.2], "optB88-vdW": [-0.1, 0.7, 7.2, 8.3, 9.2], "RPBE": [-0.27, 0.53, 9.0, 9.8, 10.4], "bonds_at_the_saddle": "C–H 1.42 Å", "log10_prefactor": 14.5}, {"step": "C* + O* → CO*", "times": "6", "rev-vdW-DF2": [1.73, 2.56, -13.8, -9.0, -5.7], "r²SCAN+rVV10": [1.88, 2.79, -16.1, -11.0, -7.4], "optB88-vdW": [1.71, 2.54, -13.5, -8.8, -5.5], "RPBE": [1.4, 2.42, -12.3, -7.8, -4.7], "bonds_at_the_saddle": "C–O 1.88 Å", "log10_prefactor": 13.5}, {"step": "CO* + O* → CO2*", "times": "14", "rev-vdW-DF2": [1.47, 1.74, -5.9, -2.7, -0.4], "r²SCAN+rVV10": [1.56, 1.86, -7.2, -3.8, -1.3], "optB88-vdW": [1.51, 1.76, -6.1, -2.8, -0.5], "RPBE": [1.58, 1.77, -6.2, -2.9, -0.6], "bonds_at_the_saddle": "C–O 1.66 Å", "log10_prefactor": 12.6}, {"step": "CO2* → CO2(g)", "times": "14", "rev-vdW-DF2": [1.55, 1.55, 0.1, 3.0, 5.0], "r²SCAN+rVV10": [1.77, 1.77, -2.2, 1.0, 3.3], "optB88-vdW": [1.54, 1.54, 0.2, 3.1, 5.1], "RPBE": [0.58, 0.58, 10.5, 11.6, 12.3], "log10_prefactor": 16.7}, {"step": "2 H* → H2*, with no saddle by assumption", "times": "2", "values": "as above"}, {"step": "H2* → H2(g)", "times": "2", "values": "as above"}]}]}, "competing_reactions": {"fastest_steps_of_each_reactant_and_ligand": {"MoH2(EtCp)2*": [{"step": "MoH2(EtCp)2* → MoH(EtCp)2* + H*, with no saddle by assumption", "values": "as above"}, {"step": "MoH2(EtCp)2* → MoH(EtCp)2* + H*", "rev-vdW-DF2": [-0.23, 0.16, 12.0, 12.3, 12.4], "r²SCAN+rVV10": [-0.28, 0.18, 11.8, 12.1, 12.3], "optB88-vdW": [-0.23, 0.16, 12.0, 12.2, 12.4], "RPBE": [0.01, 0.21, 11.4, 11.8, 12.0], "bonds_at_the_saddle": "Mo–H 2.29 Å", "log10_prefactor": 13.6}, {"step": "MoH2(EtCp)2* → MoH2(cyclo[C(CHCH3)CHCHCHCH])(EtCp)* + H*", "rev-vdW-DF2": [-0.75, 0.3, 10.7, 11.0, 11.3], "r²SCAN+rVV10": [-0.9, 0.3, 10.7, 11.1, 11.3], "optB88-vdW": [-0.67, 0.35, 10.2, 10.6, 11.0], "RPBE": [-0.26, 0.48, 8.8, 9.5, 10.0], "bonds_at_the_saddle": "C–H 1.46 Å", "log10_prefactor": 13.7}, {"step": "MoH2(EtCp)2* → MoH2(EtCp)2(g)", "rev-vdW-DF2": [4.77, 4.77, -33.8, -24.7, -18.4], "r²SCAN+rVV10": [5.22, 5.22, -38.6, -28.7, -21.8], "optB88-vdW": [4.59, 4.59, -31.9, -23.1, -17.0], "RPBE": [2.17, 2.17, -6.1, -1.9, 1.1], "log10_prefactor": 17.2}], "O2*": [{"step": "O2* → 2 O*", "rev-vdW-DF2": [-6.85, 0.08, 11.6, 11.7, 11.8], "r²SCAN+rVV10": [-7.38, 0.05, 11.9, 12.0, 12.1], "optB88-vdW": [-6.89, 0.08, 11.6, 11.8, 11.9], "RPBE": [-6.29, 0.14, 11.0, 11.2, 11.4], "bonds_at_the_saddle": "O–O 1.30 Å", "log10_prefactor": 12.4}, {"step": "O2* → O2(g)", "rev-vdW-DF2": [1.65, 1.65, -1.2, 1.7, 3.7], "r²SCAN+rVV10": [1.42, 1.42, 1.2, 3.7, 5.4], "optB88-vdW": [1.7, 1.7, -1.8, 1.2, 3.3], "RPBE": [1.24, 1.24, 3.1, 5.3, 6.8], "log10_prefactor": 16.2}], "H2*": [{"step": "H2* → 2 H*", "rev-vdW-DF2": [-1.01, 0.07, 12.9, 12.9, 13.0], "r²SCAN+rVV10": [-1.13, 0.05, 13.0, 13.1, 13.1], "optB88-vdW": [-0.99, 0.09, 12.7, 12.8, 12.8], "RPBE": [-0.95, 0.07, 12.9, 12.9, 12.9], "bonds_at_the_saddle": "H–H 1.02 Å", "log10_prefactor": 13.5}, {"step": "H2* → H2(g)", "values": "as above"}], "(EtCp)*": [{"step": "(EtCp)* → cyclo[C(CHCH3)CHCHCHCH]* + H*", "rev-vdW-DF2": [-0.65, 0.12, 12.7, 12.7, 12.7], "r²SCAN+rVV10": [-0.78, 0.1, 12.9, 12.9, 12.9], "optB88-vdW": [-0.57, 0.17, 12.2, 12.3, 12.4], "RPBE": [-0.25, 0.35, 10.3, 10.8, 11.1], "bonds_at_the_saddle": "C–H 1.47 Å", "log10_prefactor": 13.8}, {"step": "(EtCp)* → cyclo[C(CH2CH2)CHCHCHCH]* + H*", "rev-vdW-DF2": [-0.56, 0.66, 6.9, 7.8, 8.5], "r²SCAN+rVV10": [-0.67, 0.68, 6.7, 7.6, 8.3], "optB88-vdW": [-0.47, 0.73, 6.2, 7.2, 8.0], "RPBE": [-0.12, 0.99, 3.4, 4.9, 6.0], "bonds_at_the_saddle": "C–H 1.56 Å", "log10_prefactor": 13.6}, {"step": "(EtCp)* + O* → cyclo[C(CHCH3)CHCHCHCH]* + OH*", "rev-vdW-DF2": [0.46, 1.12, 2.3, 4.1, 5.4], "r²SCAN+rVV10": [0.39, 1.13, 2.2, 4.1, 5.4], "optB88-vdW": [0.54, 1.19, 1.5, 3.5, 4.9], "RPBE": [0.85, 1.41, -0.8, 1.5, 3.2], "bonds_at_the_saddle": "C–H 1.59 Å, H–O 1.18 Å", "log10_prefactor": 14.0}]}, "the_precursor_alone": {"about": "One dose and purge of the precursor on the clean face at 400 °C, in rev-vdW-DF2's simulation.", "gases_given_off_less_taken_up_per_nm2": {"H2(g)": 13, "MoH2(EtCp)2(g)": -1.6}, "left_on_each_nm2": {"CCCHCHCCC*": 2.4, "C2*": 1.9, "C*": 0.47, "CCCHCHCC*": 0.097}, "one_of_its_routes": "MoH2(EtCp)2(g) → Mo(s) + 2 CCCHCHCCC* + 8 H2(g)", "steps": [{"step": "MoH2(EtCp)2(g) → MoH2(EtCp)2*", "values": "as above"}, {"step": "MoH2(EtCp)2* → MoH(EtCp)2* + H*, with no saddle by assumption", "values": "as above"}, {"step": "MoH(EtCp)2* → Mo(EtCp)2* + H*", "values": "as above"}, {"step": "Mo(EtCp)2* → Mo(cyclo[C(CHCH3)CHCHCHCH])(EtCp)* + H*", "values": "as above"}, {"step": "Mo(cyclo[C(CHCH3)CHCHCHCH])(EtCp)* → Mo(EtCp)* + cyclo[C(CHCH3)CHCHCHCH]*", "values": "as above"}, {"step": "Mo(EtCp)* → Mo(cyclo[C(CHCH3)CHCHCHCH])* + H*", "values": "as above"}, {"step": "Mo(cyclo[C(CHCH3)CHCHCHCH])* → Mo* + cyclo[C(CHCH3)CHCHCHCH]*", "values": "as above"}, {"step": "cyclo[C(CHCH3)CHCHCHCH]* → cyclo[C(CHCH2)CHCHCHCH]* + H*", "times": "2", "values": "as above"}, {"step": "cyclo[C(CHCH2)CHCHCHCH]* → cyclo[C(CHCH)CHCHCHCH]* + H*", "times": "2", "values": "as above"}, {"step": "cyclo[C(CHCH)CHCHCHCH]* → cyclo[C(CHC)CHCHCHCH]* + H*", "times": "2", "values": "as above"}, {"step": "cyclo[C(CHC)CHCHCHCH]* → cyclo[C(CC)CHCHCHCH]* + H*", "times": "2", "values": "as above"}, {"step": "cyclo[C(CC)CHCHCHCH]* → CHCHCHCHCCC*", "times": "2", "values": "as above"}, {"step": "CHCHCHCHCCC* → CCHCHCHCCC* + H*", "times": "2", "values": "as above"}, {"step": "CCHCHCHCCC* → CCCHCHCCC* + H*", "times": "2", "values": "as above"}, {"step": "2 H* → H2*, with no saddle by assumption", "times": "8", "values": "as above"}, {"step": "H2* → H2(g)", "times": "8", "values": "as above"}, {"step": "Mo* → Mo(s)", "values": "as above"}]}, "by_thermodynamics": {"about": "Each reactant's most favourable overall reaction by itself or with the film, whatever its rate, among the calculated solids and this network's gases, by rev-vdW-DF2's free energy at 300 °C.", "MoH2(EtCp)2": {"reaction": "27 Mo(s) + MoH2(EtCp)2(g) → 14 Mo2C(s) + 10 H2(g)", "electronic energy, and free energy at 200, 300 and 400 °C with each gas at 1 bar, in eV": {"rev-vdW-DF2": [-7.38, -14.75, -15.79, -16.87], "r²SCAN+rVV10": [-5.66, -13.03, -14.07, -15.15], "optB88-vdW": [-6.74, -14.11, -15.15, -16.23], "RPBE": [-3.72, -11.09, -12.13, -13.21]}, "agreement": "The functionals agree on the sign at 300 °C, where they differ by up to 3.66 eV, or 26% of its mean size."}, "O2": {"reaction": "Mo(s) + O2(g) → MoO2(s)", "electronic energy, and free energy at 200, 300 and 400 °C with each gas at 1 bar, in eV": {"rev-vdW-DF2": [-6.27, -5.32, -5.13, -4.94], "r²SCAN+rVV10": [-6.48, -5.53, -5.34, -5.15], "optB88-vdW": [-6.56, -5.61, -5.42, -5.23], "RPBE": [-5.19, -4.23, -4.04, -3.86]}, "agreement": "The functionals agree on the sign at 300 °C, where they differ by up to 1.38 eV, or 28% of its mean size."}, "H2": "none"}, "decomposition_in_the_gas": {"method": "Single points in Gaussian bases in our DFT code, on PBE0-D3(BJ) structures, for the single steps that a search with the learned potential OrbMol-v2 found likeliest. Saddles have transition-state theory's rates, and bonds that break without one a ceiling, from rejoining at every collision. The rates are for 10 Pa of the vapour in 100 Pa of N2, and are forward ones alone, so less is lost where the products rejoin. Surfaces, chains and routes of several steps aren't counted, and can be far faster. Against 5 measured rates of silanes' and aluminium alkyls' eliminations at high pressure, the rates were off by a mean factor of 18.1 in ωB97M-V, 19.8 in PBE0-D3(BJ) and 86.0 in r²SCAN-D4. As free-energy barriers, in ωB97M-V, 8 differences between them of over 0.2 eV (0.68 on average) were 29% off, and 100% had the right sign. So ωB97M-V missed our pass mark (tenfold, with differences under 50% off and 85% right in sign). No transition metal's rate was checked, nor the slowing at low pressure. These rates aren't in the simulation.", "MoH2(EtCp)2": {"fastest_at_400_°C": "MoH2(EtCp)2 → Mo(EtCp)2 + H2", "doubts": ["Some of these results are doubtful; see the notes after them."], "log10 of a ceiling on the calculated channels' forward rate per second at 200, 300 and 400 °C": {"ωB97M-V": [5.8, 6.7, 6.8], "PBE0-D3(BJ)": [5.5, 6.7, 6.8], "r²SCAN-D4": [5.2, 6.6, 6.8], "ωB97M(2)": [2.7, 5.3, 6.6]}, "notes_on_the_results": {"doubts": ["The fastest channel, MoH2(EtCp)2 → Mo(EtCp)2 + H2, needs a change of spin, so its real rate may be lower by many powers of ten."]}}, "O2": {"fastest_at_400_°C": "O2 → 2 O", "log10 of a ceiling on the calculated channels' forward rate per second at 200, 300 and 400 °C": {"ωB97M-V": [-48.3, -38.7, -32.0], "PBE0-D3(BJ)": [-49.1, -39.4, -32.5], "r²SCAN-D4": [-51.4, -41.2, -34.1], "ωB97M(2)": [-47.9, -38.4, -31.7], "CCSD(T)": [-45.8, -36.6, -30.2]}}, "H2": {"fastest_at_400_°C": "H2 → 2 H", "log10 of a ceiling on the calculated channels' forward rate per second at 200, 300 and 400 °C": {"ωB97M-V": [-39.8, -31.6, -25.8], "PBE0-D3(BJ)": [-38.0, -30.1, -24.5], "r²SCAN-D4": [-39.4, -31.3, -25.6], "ωB97M(2)": [-39.8, -31.6, -25.8], "CCSD(T)": [-40.2, -31.9, -26.1]}}}}, "simulated_growth": {"about": "Simulated every 25 °C. Growth is the metal's atoms a nm² in the last cycle, and counts from 0.15. It's unlimited, as in chemical vapour deposition, if it's over 30 or if a dose of the precursor by itself still deposits over a quarter as much after 200 to 1,900 s of it, on the shared steps, which lack any traps or routes that this cycle's add. That deposit may then still be changing, by tenfold or more. What one reactant deposits otherwise is named at about that share, and etching is a net loss of the metal. Such rates assume an endless supply of gas. Self-limited growth needn't be saturated, since the cycle may clear the residues that stop a reactant by itself. A window is where growth is self-limited, the metal's share of the deposit is within 9 at.% of the film's, the precursor doesn't go on depositing with its residues, and no foreign solid is named. One is named only if it's favoured at the end of every dose (in unlimited growth, of the precursor's), among the elements and the incomplete set of compounds, nearly all binary, that were calculated. The face also has to hold over one atom a nm² of each of its foreign elements, even if only in whole ligands, so a solid may be favoured within a window too. Of several, the one that gains most for each of its atoms is named, though another may be more stable. Wherever growth passed those tests as self-limited, up to five cycles were also run with the precursor's dose 100 times as long, and likewise with that of any co-reactant with Al or Zn. The precursor's part of a deposit is its metal, and that co-reactant's is all the rest. Unless that part was then under 4.5 atoms a nm², or under 7.5 times the usual growth, whole runs followed with the dose 10 and 100 times as long, and one that swings gives its mean. A rise from one length to the next is steep if each usual dose's length adds over 0.15 atoms a nm², and over a quarter of the usual growth. Growth doesn't count as self-limited where that part passes 45 atoms a nm² (80 for the precursor on a metal, with a co-reactant of Si or B, or with one of Al or Zn where the precursor alone deposits under 0.15) with or after a steep rise, even if it then levels off. Where the hundredfold dose gave under 45, but over 13.5 and over 22.5 times the usual growth, a dose 1,000 times as long was run too, which counts only if its own rise is steep. All those runs start from the clean face, which a longer dose can poison sooner, so a rise can be missed. The amounts are given up to 400 °C, and not for the further runs. All four functionals put every checked deposition from a halide, a carbonyl or RuO4 too far uphill, by about half of its enthalpy's mean size, so a lack of growth, or etching, may be false even where they agree.", "doubt": "As the precursor lands, a ligand already lets go of much of its hold on the metal, so its binding includes that, and its first barriers aren't those of the whole molecule. Whether a search finds such a form is partly chance, and can make similar precursors' binding differ by over 2 eV. The precursor's carbon has no sink in the model's main runs, so any that stays shuts the face, and limits the growth by assumption. A lack of deposition by the precursor alone, or a window's upper end, is therefore no sign that it's stable. In the other limit, if its carbon can also become graphite with no barrier, which may be too easy, the precursor alone first goes on depositing at 200 °C in rev-vdW-DF2. Only bare C atoms and chains become graphite, so any other fragments can jam the face, and delay that by over 100 K. Near or below the simulated amounts of O*, DFT's layers rebuild the face or react, so their saturation is unsure, and a real face may go on reacting. Whether rev-vdW-DF2 has a window rests on which adsorbates are assumed to crowd each other.", "rev-vdW-DF2": {"outcomes": {"50 to 275 °C": "no growth of Mo, with solid MoO2 favoured", "300 to 375 °C": "self-limited growth, with solid MoO2 favoured", "400 to 650 °C": "self-limited growth"}, "°C": [100, 150, 200, 250, 300, 350, 400], "Mo in a cycle": [0, 0, 0, 0, 1.7, 1.7, 1.6], "Mo from the precursor alone, with no sink for its carbon": [0, 0, 0, 0, 0, 0, 0], "Mo from the precursor alone, if its residues can form solids, and its carbon graphite, with no barrier": [0, 0, 0.97, 1.9, 5.7, 57, 470], "still_changing_in_the_last_cycle": "275 °C", "earlier_cycles_that_did_grow_where_the_last_doesn't,_if_ten_or_more": {"250 °C": 19, "275 °C": 93}, "C left in broken ligands by its first dose": [24, 24, 25, 25, 25, 24, 22], "at_275_°C_where_the_cycles_give_no_growth": {"left_on_each_nm2": {"O*": 14, "MoO(EtCp)*": 1.9}, "most_limiting_step": "2 OH* → H2O* + O*, in the dose and purge of H2. Its barrier on the bare face is 0.55 eV. Made ten times faster both ways, it raises the growth a few cycles later from 0.0037 to 0.48, the most of 4 tried that pile up no residue. Over the last 20 of 200 more cycles the mean growth is 1.4 with that haste, and 7.4e-06 without."}}, "r²SCAN+rVV10": {"outcomes": {"50 to 275 °C": "no growth of Mo, with solid MoO2 favoured", "300 to 400 °C": "self-limited growth, with solid MoO2 favoured", "425 to 650 °C": "self-limited growth"}, "°C": [100, 150, 200, 250, 300, 350, 400], "Mo in a cycle": [0, 0.025, 0, 0, 0.63, 1.7, 1.6], "Mo from the precursor alone, with no sink for its carbon": [0, 0, 0, 0, 0, 0, 0], "Mo from the precursor alone, if its residues can form solids, and its carbon graphite, with no barrier": [0, 0, 0, 1.8, 2.0, 6.0, 48], "still_changing_in_the_last_cycle": "275 to 300 °C", "earlier_cycles_that_did_grow_where_the_last_doesn't,_if_ten_or_more": {"175 °C": 11, "275 °C": 78}, "C left in broken ligands by its first dose": [23, 24, 24, 25, 25, 24, 22], "at_275_°C_where_the_cycles_give_no_growth": {"left_on_each_nm2": {"O*": 14, "MoO(EtCp)*": 2.0, "H*": 0.57}, "most_limiting_step": "MoH(EtCp)* → MoH* + (EtCp)*, in the dose and purge of MoH2(EtCp)2. Its barrier on the bare face is 0.49 eV. Made ten times faster both ways, it raises the growth a few cycles later from 0.00027 to 0.00049, the most of 40 tried that pile up no residue. Over the last 20 of 200 more cycles the mean growth is 5.9e-05 with that haste, and 2.3e-06 without."}}, "optB88-vdW": {"outcomes": {"50 to 325 °C": "no growth of Mo, with solid MoO2 favoured", "350 to 375 °C": "self-limited growth, with solid MoO2 favoured", "400 to 650 °C": "self-limited growth"}, "°C": [100, 150, 200, 250, 300, 350, 400], "Mo in a cycle": [0, 0, 0, 0, 0, 1.7, 1.6], "Mo from the precursor alone, with no sink for its carbon": [0, 0, 0, 0, 0, 0, 0], "Mo from the precursor alone, if its residues can form solids, and its carbon graphite, with no barrier": [0, 0, 0.41, 1.8, 3.1, 25, 210], "still_changing_in_the_last_cycle": "325 °C", "earlier_cycles_that_did_grow_where_the_last_doesn't,_if_ten_or_more": {"325 °C": 85}, "C left in broken ligands by its first dose": [24, 24, 25, 25, 25, 24, 22], "at_325_°C_where_the_cycles_give_no_growth": {"left_on_each_nm2": {"O*": 14, "MoO(EtCp)*": 2.0}, "most_limiting_step": "2 OH* → H2O* + O*, in the dose and purge of H2. Its barrier on the bare face is 0.58 eV. Made ten times faster both ways, it raises the growth a few cycles later from 1.9e-05 to 0.9, the most of 2 tried that pile up no residue. Over the last 20 of 200 more cycles the mean growth is 1.7 with that haste, and 3e-06 without."}}, "RPBE": {"outcomes": {"50 to 225 °C": "no growth of Mo, with solid Mo4O11 favoured", "250 °C": "no growth of Mo, with solid Mo4O11 favoured; the precursor by itself deposits more if its residues can form Mo2C", "275 to 400 °C": "self-limited growth; the precursor by itself deposits more if its residues can form Mo2C", "425 to 500 °C": "growth; the deposit rises steeply with a longer dose of MoH2(EtCp)2, to several layers; the precursor by itself deposits more if its residues can form Mo2C", "525 to 650 °C": "unlimited growth, with solid Mo2C favoured; the precursor by itself deposits more if its residues can form Mo2C"}, "°C": [100, 150, 200, 250, 300, 350, 400], "Mo in a cycle": [0, 0, 0, 0, 14, 3.1, 2.9], "Mo from the precursor alone, with no sink for its carbon": [0.14, 0.048, 0.032, 0, 0, 0, 0], "the same if its residues can form solids": [0.14, 0.021, 0, 7.5, 8.7, 92, 820], "Mo from the precursor alone, if its residues can form solids, and its carbon graphite, with no barrier": [0.024, 46, 110, 440, 5300, 45000, 87000], "still_changing_in_the_last_cycle": "250 to 300 °C", "earlier_cycles_that_did_grow_where_the_last_doesn't,_if_ten_or_more": {"150 °C": 10, "175 °C": 34, "200 °C": 45, "225 °C": 59, "250 °C": 78}, "C left in broken ligands by its first dose": [15, 13, 13, 13, 14, 14, 12], "at_250_°C_where_the_cycles_give_no_growth": {"left_on_each_nm2": {"O*": 14, "MoO(EtCp)*": 2.0}, "most_limiting_step": "Mo(EtCp)* → Mo* + (EtCp)*, in the dose and purge of MoH2(EtCp)2. Its barrier on the bare face is 0.04 eV. Made ten times faster both ways, it raises the growth a few cycles later from 7e-06 to 1.3e-05, the most of 1 tried that pile up no residue. Over the last 20 of 200 more cycles the mean growth is 5.2e-06 with that haste, and 7.6e-07 without. It makes a bare adatom, which real growth may not need."}}, "rev-vdW-DF2, if every adsorbate crowds every other": {"50 °C": "no growth of Mo, with solid MoO2 favoured", "75 to 275 °C": "no growth of Mo, with solid C favoured", "300 to 650 °C": "no growth of Mo, with solid MoO2 favoured"}}, "one_simulated_cycle": {"about": "Cycle 3 of rev-vdW-DF2's simulation at 400 °C, on each nm². Only the largest amounts are given.", "doses": [{"dose": "MoH2(EtCp)2", "gases_given_off_less_taken_up": {"H2(g)": 13, "MoH2(EtCp)2(g)": -1.6, "CO(g)": 0.032}, "left_after_its_purge": {"O*": 14, "CCCHCHCCC*": 2.4, "C2*": 1.9, "C*": 0.46, "CCCHCHCC*": 0.1}}, {"dose": "O2", "gases_given_off_less_taken_up": {"O2(g)": -22, "CO2(g)": 22, "H2(g)": 2.5, "CO(g)": 0.094}, "left_after_its_purge": {"O*": 15}}, {"dose": "H2", "gases_given_off_less_taken_up": {"H2(g)": -1.1, "H2O(g)": 1.1}, "left_after_its_purge": {"O*": 14}}]}, "simulated_window_up_to_400_°C": {"rev-vdW-DF2": "400 °C", "r²SCAN+rVV10": "none", "optB88-vdW": "400 °C", "RPBE": "none", "agreement": "The functionals disagree on whether there is one.", "rev-vdW-DF2, if every adsorbate crowds every other": "none", "what the precursor's own deposition leaves of each window if its carbon can also become graphite with no barrier": {"rev-vdW-DF2": "none", "optB88-vdW": "none"}, "caveat": "Within rev-vdW-DF2's window, a long dose of the precursor by itself favours solid C. It might go on decomposing on that solid, which the model can't show, so a real window may end far lower.", "solids_within_a_cycle": "At 400 °C rev-vdW-DF2 favours solid C after MoH2(EtCp)2, by 0.52 eV an atom; and MoO2 after O2, by 1.51 eV an atom; and MoO2 after H2, by 0.09 eV an atom. The model keeps such atoms on top, for another dose to remove, so a real film may be less pure, or that solid.", "self-limited growth, without the window's other conditions": {"rev-vdW-DF2": "300 to 400 °C", "r²SCAN+rVV10": "300 to 400 °C", "optB88-vdW": "350 to 400 °C", "RPBE": "275 to 400 °C"}}}